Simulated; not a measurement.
{"material": "amorphous Al₀.₆Ta₀.₄O₁.₉ on 4H-SiC", "family": "amorphous insulators on GaN and silicon carbide", "design": {"channel": "4H-SiC", "host": "Al", "guest": "Ta", "share": 0.4, "nitrogen": 0}, "what": "one periodic stack of amorphous Al₀.₆Ta₀.₄O₁.₉ and 4H-SiC(0001), with two interfaces", "formula": "Al22Ta14C120H24O80Si120", "method": "Quenched from the melt with the learned potential PET-MAD, and partly relaxed in r²SCAN with the channel's inner planes held. The barriers use this stack's line-up, HSE06 edges for the channel, and dielectric-dependent PBE0 edges for the vibrating glass. The channel is two mirrored halves, whose backs are capped with hydrogen and face each other across a gap.", "check_against_measurements": {"summary": "Barriers for holes were compared with 18 photoemission values from three groups, mostly of simple oxides on GaN. A change of insulator within one group's values was 0.63 eV off, against 1.03 eV for predicting no change, but among the metal oxides alone it was hardly better than predicting no change. Barriers for electrons failed the same check (1.6 eV off, no better than no change), and oxynitrides, the interface's own dipole and the other properties are unchecked.", "properties": {"barrier for holes": {"bar": "missed, with an error in a change of 0.63 eV, where 0.5 was allowed and predicting no change gives 1.03", "least_change_taken_as_resolved": "0.65 eV"}}, "failed": {"barrier for electrons": "an error in a change of 1.63 eV, against a bar of 0.50 and 1.60 for predicting no change"}}, "known_limit": "Against 12 measured cases on GaN and SiC, ten of this method's conduction edges were within about 0.8 eV, as often high as low. MgO's was about 3 eV too low, and that of an oxide of Al and Ti 1.5 eV too high. So a change in the barrier for electrons between insulators was no better than predicting none.", "caveats": ["By our own rule, a cell is partly crystallised if its cations' strongest Bragg peak is over half a perfect crystal's. Glassy ones have 0.15 to 0.4 of it, and some lie between.", "The hybrid's gaps of these glasses can miss those of real films by about 2 eV either way. Silica's is 9.9 eV against a measured 8.9 (Afanas'ev and Stesmans, 2000), and MgO's barriers on GaN are 2.3 eV for holes and 0.1 for electrons, against a measured 1.2 and 2.8 (Supardan and colleagues, 2019)."], "against_photoemission": "This very pair wasn't compared. In the check's Al₂O₃ on 4H-SiC, the insulator's conduction edge over the channel's valence edge is 0.82 eV below one group's measured value, and the barrier for holes is 0.71 eV above one group's measured value. This design may miss by another amount.", "quench_ps": 13.8, "partly_crystallised": false, "strongest_bragg_peak_of_the_cations": 0.257, "barriers_ev": {"electrons": 0.875, "holes": 2.476}, "r2scan_gap_at_one_k_point_ev": 1.817, "largest_force_left_ev_angstrom": 0.148, "structure_from_learned_potential": {"lattice_angstrom": [[9.228, 5.328, 0.0], [-9.228, 5.328, 0.0], [0.0, 0.0, 44.609]], "sites_fractional": [["Si", 0.0019, 0.5075, 0.6156], ["Si", 0.1706, 0.8359, 0.6139], ["Si", 0.0045, 0.0046, 0.615], ["Si", 0.1757, 0.3436, 0.6164], ["Si", 0.3446, 0.6697, 0.6157], ["Si", 0.3298, 0.1652, 0.6144], ["Si", 0.5054, 0.5008, 0.6134], ["Si", 0.6711, 0.8403, 0.615], ["Si", 0.5025, 0.0022, 0.6147], ["Si", 0.674, 0.331, 0.6159], ["Si", 0.8366, 0.6707, 0.6149], ["Si", 0.8386, 0.1711, 0.6149], ["C", 0.174, 0.6691, 0.6015], ["C", 0.3359, 0.0024, 0.6004], ["C", 0.1678, 0.1724, 0.6007], ["C", 0.3395, 0.504, 0.6], ["C", 0.504, 0.8362, 0.6003], ["C", 0.5033, 0.331, 0.6018], ["C", 0.6706, 0.6719, 0.601], ["C", 0.8383, 0.0038, 0.6008], ["C", 0.6706, 0.166, 0.6001], ["C", 0.8347, 0.5029, 0.6005], ["C", 0.0039, 0.8377, 0.6004], ["C", 0.0049, 0.34, 0.6022], ["Si", 0.1682, 0.6667, 0.5585], ["Si", 0.3337, 0.0005, 0.558], ["Si", 0.1665, 0.1679, 0.5582], ["Si", 0.3339, 0.5008, 0.558], ["Si", 0.5004, 0.8334, 0.5581], ["Si", 0.5006, 0.3325, 0.5585], ["Si", 0.6674, 0.6679, 0.5582], ["Si", 0.834, 0.0006, 0.5582], ["Si", 0.6674, 0.1665, 0.5581], ["Si", 0.8334, 0.5002, 0.5583], ["Si", 0.0005, 0.8342, 0.5581], ["Si", 0.0009, 0.3347, 0.5588], ["C", 0.1667, 0.5, 0.5439], ["C", 0.3333, 0.8333, 0.5439], ["C", 0.1667, 1.0, 0.5439], ["C", 0.3333, 0.3333, 0.5439], ["C", 0.5, 0.6667, 0.5439], ["C", 0.5, 0.1667, 0.5439], ["C", 0.6667, 0.5, 0.5439], ["C", 0.8333, 0.8333, 0.5439], ["C", 0.6667, 1.0, 0.5439], ["C", 0.8333, 0.3333, 0.5439], ["C", 0.0, 0.6667, 0.5439], ["C", 0.0, 0.1667, 0.5439], ["Si", 0.1667, 0.5, 0.5014], ["Si", 0.3333, 0.8333, 0.5014], ["Si", 0.1667, 1.0, 0.5014], ["Si", 0.3333, 0.3333, 0.5014], ["Si", 0.5, 0.6667, 0.5014], ["Si", 0.5, 0.1667, 0.5014], ["Si", 0.6667, 0.5, 0.5014], ["Si", 0.8333, 0.8333, 0.5014], ["Si", 0.6667, 1.0, 0.5014], ["Si", 0.8333, 0.3333, 0.5014], ["Si", 0.0, 0.6667, 0.5014], ["Si", 0.0, 0.1667, 0.5014], ["C", 0.1667, 0.6667, 0.4873], ["C", 0.3333, 0.0, 0.4873], ["C", 0.1667, 0.1667, 0.4873], ["C", 0.3333, 0.5, 0.4873], ["C", 0.5, 0.8333, 0.4873], ["C", 0.5, 0.3333, 0.4873], ["C", 0.6667, 0.6667, 0.4873], ["C", 0.8333, 0.0, 0.4873], ["C", 0.6667, 0.1667, 0.4873], ["C", 0.8333, 0.5, 0.4873], ["C", 0.0, 0.8333, 0.4873], ["C", 0.0, 0.3333, 0.4873], ["Si", 0.1667, 0.6667, 0.445], ["Si", 0.3333, 0.0, 0.445], ["Si", 0.1667, 0.1667, 0.445], ["Si", 0.3333, 0.5, 0.445], ["Si", 0.5, 0.8333, 0.445], ["Si", 0.5, 0.3333, 0.445], ["Si", 0.6667, 0.6667, 0.445], ["Si", 0.8333, 0.0, 0.445], ["Si", 0.6667, 0.1667, 0.445], ["Si", 0.8333, 0.5, 0.445], ["Si", 0.0, 0.8333, 0.445], ["Si", 0.0, 0.3333, 0.445], ["C", 1.0, 0.5, 0.431], ["C", 0.1667, 0.8333, 0.431], ["C", 0.0, 0.0, 0.431], ["C", 0.1667, 0.3333, 0.431], ["C", 0.3333, 0.6667, 0.431], ["C", 0.3333, 0.1667, 0.431], ["C", 0.5, 0.5, 0.431], ["C", 0.6667, 0.8333, 0.431], ["C", 0.5, 1.0, 0.431], ["C", 0.6667, 0.3333, 0.431], ["C", 0.8333, 0.6667, 0.431], ["C", 0.8333, 0.1667, 0.431], ["Si", 1.0, 0.5, 0.3885], ["Si", 0.1667, 0.8333, 0.3885], ["Si", 0.0, 0.0, 0.3885], ["Si", 0.1667, 0.3333, 0.3885], ["Si", 0.3333, 0.6667, 0.3885], ["Si", 0.3333, 0.1667, 0.3885], ["Si", 0.5, 0.5, 0.3885], ["Si", 0.6667, 0.8333, 0.3885], ["Si", 0.5, 1.0, 0.3885], ["Si", 0.6667, 0.3333, 0.3885], ["Si", 0.8333, 0.6667, 0.3885], ["Si", 0.8333, 0.1667, 0.3885], ["C", 0.1667, 0.6667, 0.3744], ["C", 0.3333, 0.0, 0.3744], ["C", 0.1667, 0.1667, 0.3744], ["C", 0.3333, 0.5, 0.3744], ["C", 0.5, 0.8333, 0.3744], ["C", 0.5, 0.3333, 0.3744], ["C", 0.6667, 0.6667, 0.3744], ["C", 0.8333, 0.0, 0.3744], ["C", 0.6667, 0.1667, 0.3744], ["C", 0.8333, 0.5, 0.3744], ["C", 0.0, 0.8333, 0.3744], ["C", 0.0, 0.3333, 0.3744], ["H", 0.1667, 0.6667, 0.3504], ["H", 0.3333, 0.0, 0.3504], ["H", 0.1667, 0.1667, 0.3504], ["H", 0.3333, 0.5, 0.3504], ["H", 0.5, 0.8333, 0.3504], ["H", 0.5, 0.3333, 0.3504], ["H", 0.6667, 0.6667, 0.3504], ["H", 0.8333, 0.0, 0.3504], ["H", 0.6667, 0.1667, 0.3504], ["H", 0.8333, 0.5, 0.3504], ["H", 0.0, 0.8333, 0.3504], ["H", 0.0, 0.3333, 0.3504], ["Si", 0.9985, 0.4999, 0.0008], ["Si", 0.1638, 0.8387, 0.9997], ["Si", 0.994, 0.0017, 0.0008], ["Si", 0.1658, 0.3358, 0.9992], ["Si", 0.328, 0.6661, 0.9999], ["Si", 0.3286, 0.1688, 0.0003], ["Si", 0.4935, 0.4998, 0.9989], ["Si", 0.6609, 0.8353, 0.0008], ["Si", 0.4918, 0.0052, 0.9985], ["Si", 0.6635, 0.3343, 0.0012], ["Si", 0.8301, 0.6722, 0.0001], ["Si", 0.8286, 0.1698, 0.0009], ["C", 0.1634, 0.6691, 0.0135], ["C", 0.3287, 0.0033, 0.0149], ["C", 0.1623, 0.1684, 0.0138], ["C", 0.3303, 0.5016, 0.0145], ["C", 0.4943, 0.8361, 0.0128], ["C", 0.4966, 0.3355, 0.0137], ["C", 0.661, 0.6669, 0.0137], ["C", 0.8277, 0.0013, 0.0144], ["C", 0.6611, 0.1669, 0.0146], ["C", 0.832, 0.5041, 0.0135], ["C", 0.9964, 0.8356, 0.0143], ["C", 0.9991, 0.3343, 0.0145], ["Si", 0.1663, 0.6671, 0.0562], ["Si", 0.3328, 0.0008, 0.0565], ["Si", 0.166, 0.167, 0.0563], ["Si", 0.3329, 0.5003, 0.0564], ["Si", 0.4989, 0.834, 0.0559], ["Si", 0.4992, 0.3336, 0.0562], ["Si", 0.6654, 0.6664, 0.0563], ["Si", 0.8323, 0.0002, 0.0566], ["Si", 0.6652, 0.1662, 0.0565], ["Si", 0.8334, 0.501, 0.0563], ["Si", 0.9997, 0.8338, 0.0565], ["Si", 0.0004, 0.3335, 0.0566], ["C", 0.1667, 0.5, 0.0704], ["C", 0.3333, 0.8333, 0.0704], ["C", 0.1667, 1.0, 0.0704], ["C", 0.3333, 0.3333, 0.0704], ["C", 0.5, 0.6667, 0.0704], ["C", 0.5, 0.1667, 0.0704], ["C", 0.6667, 0.5, 0.0704], ["C", 0.8333, 0.8333, 0.0704], ["C", 0.6667, 1.0, 0.0704], ["C", 0.8333, 0.3333, 0.0704], ["C", 0.0, 0.6667, 0.0704], ["C", 0.0, 0.1667, 0.0704], ["Si", 0.1667, 0.5, 0.1129], ["Si", 0.3333, 0.8333, 0.1129], ["Si", 0.1667, 1.0, 0.1129], ["Si", 0.3333, 0.3333, 0.1129], ["Si", 0.5, 0.6667, 0.1129], ["Si", 0.5, 0.1667, 0.1129], ["Si", 0.6667, 0.5, 0.1129], ["Si", 0.8333, 0.8333, 0.1129], ["Si", 0.6667, 1.0, 0.1129], ["Si", 0.8333, 0.3333, 0.1129], ["Si", 0.0, 0.6667, 0.1129], ["Si", 0.0, 0.1667, 0.1129], ["C", 0.1667, 0.6667, 0.127], ["C", 0.3333, 0.0, 0.127], ["C", 0.1667, 0.1667, 0.127], ["C", 0.3333, 0.5, 0.127], ["C", 0.5, 0.8333, 0.127], ["C", 0.5, 0.3333, 0.127], ["C", 0.6667, 0.6667, 0.127], ["C", 0.8333, 0.0, 0.127], ["C", 0.6667, 0.1667, 0.127], ["C", 0.8333, 0.5, 0.127], ["C", 0.0, 0.8333, 0.127], ["C", 0.0, 0.3333, 0.127], ["Si", 0.1667, 0.6667, 0.1693], ["Si", 0.3333, 0.0, 0.1693], ["Si", 0.1667, 0.1667, 0.1693], ["Si", 0.3333, 0.5, 0.1693], ["Si", 0.5, 0.8333, 0.1693], ["Si", 0.5, 0.3333, 0.1693], ["Si", 0.6667, 0.6667, 0.1693], ["Si", 0.8333, 0.0, 0.1693], ["Si", 0.6667, 0.1667, 0.1693], ["Si", 0.8333, 0.5, 0.1693], ["Si", 0.0, 0.8333, 0.1693], ["Si", 0.0, 0.3333, 0.1693], ["C", 1.0, 0.5, 0.1833], ["C", 0.1667, 0.8333, 0.1833], ["C", 0.0, 0.0, 0.1833], ["C", 0.1667, 0.3333, 0.1833], ["C", 0.3333, 0.6667, 0.1833], ["C", 0.3333, 0.1667, 0.1833], ["C", 0.5, 0.5, 0.1833], ["C", 0.6667, 0.8333, 0.1833], ["C", 0.5, 1.0, 0.1833], ["C", 0.6667, 0.3333, 0.1833], ["C", 0.8333, 0.6667, 0.1833], ["C", 0.8333, 0.1667, 0.1833], ["Si", 1.0, 0.5, 0.2258], ["Si", 0.1667, 0.8333, 0.2258], ["Si", 0.0, 0.0, 0.2258], ["Si", 0.1667, 0.3333, 0.2258], ["Si", 0.3333, 0.6667, 0.2258], ["Si", 0.3333, 0.1667, 0.2258], ["Si", 0.5, 0.5, 0.2258], ["Si", 0.6667, 0.8333, 0.2258], ["Si", 0.5, 1.0, 0.2258], ["Si", 0.6667, 0.3333, 0.2258], ["Si", 0.8333, 0.6667, 0.2258], ["Si", 0.8333, 0.1667, 0.2258], ["C", 0.1667, 0.6667, 0.2399], ["C", 0.3333, 0.0, 0.2399], ["C", 0.1667, 0.1667, 0.2399], ["C", 0.3333, 0.5, 0.2399], ["C", 0.5, 0.8333, 0.2399], ["C", 0.5, 0.3333, 0.2399], ["C", 0.6667, 0.6667, 0.2399], ["C", 0.8333, 0.0, 0.2399], ["C", 0.6667, 0.1667, 0.2399], ["C", 0.8333, 0.5, 0.2399], ["C", 0.0, 0.8333, 0.2399], ["C", 0.0, 0.3333, 0.2399], ["H", 0.1667, 0.6667, 0.2639], ["H", 0.3333, 0.0, 0.2639], ["H", 0.1667, 0.1667, 0.2639], ["H", 0.3333, 0.5, 0.2639], ["H", 0.5, 0.8333, 0.2639], ["H", 0.5, 0.3333, 0.2639], ["H", 0.6667, 0.6667, 0.2639], ["H", 0.8333, 0.0, 0.2639], ["H", 0.6667, 0.1667, 0.2639], ["H", 0.8333, 0.5, 0.2639], ["H", 0.0, 0.8333, 0.2639], ["H", 0.0, 0.3333, 0.2639], ["O", 0.0801, 0.8968, 0.6997], ["O", 0.366, 0.0876, 0.7029], ["Al", 0.1009, 0.8936, 0.7413], ["O", 0.6993, 0.022, 0.8599], ["Ta", 0.807, 0.3223, 0.9376], ["O", 0.0441, 0.1645, 0.6973], ["O", 0.3964, 0.332, 0.8549], ["Al", 0.5832, 0.4231, 0.7758], ["O", 0.2381, 0.5055, 0.7098], ["O", 0.358, 0.6648, 0.7633], ["Ta", 0.1489, 0.4973, 0.9319], ["O", 0.4165, 0.824, 0.7067], ["O", 0.8407, 0.4842, 0.9145], ["O", 0.2052, 0.3724, 0.6524], ["Ta", 0.848, 0.1488, 0.8853], ["O", 0.736, 0.505, 0.8058], ["O", 0.4654, 0.3203, 0.7449], ["O", 0.1262, 0.302, 0.7523], ["O", 0.2182, 0.219, 0.9075], ["Al", 0.2517, 0.6747, 0.729], ["Al", 0.3894, 0.9618, 0.7236], ["O", 0.2249, 0.45, 0.8273], ["O", 0.4872, 0.1141, 0.8643], ["O", 0.7911, 0.6092, 0.8661], ["Ta", 0.0114, 0.9612, 0.8214], ["O", 0.0375, 0.575, 0.8189], ["Al", 0.7178, 0.6227, 0.8308], ["O", 0.988, 0.3261, 0.9177], ["O", 0.5428, 0.6132, 0.7043], ["Ta", 0.7532, 0.721, 0.727], ["O", 0.1713, 0.8574, 0.9637], ["O", 0.382, 0.6777, 0.6535], ["O", 0.7157, 0.3557, 0.7643], ["O", 0.6232, 0.6015, 0.7633], ["Al", 0.8907, 0.481, 0.7896], ["O", 0.2368, 0.8412, 0.7448], ["Al", 0.3153, 0.0057, 0.9452], ["O", 0.0844, 0.0321, 0.8595], ["O", 0.4967, 0.9903, 0.651], ["Ta", 0.5306, 0.9983, 0.8362], ["O", 0.5055, 0.4997, 0.6498], ["O", 0.9681, 0.9903, 0.9644], ["O", 0.6587, 0.8293, 0.9631], ["Al", 0.9736, 0.2194, 0.7765], ["O", 0.668, 0.7246, 0.9134], ["Al", 0.3703, 0.4252, 0.8254], ["O", 0.2899, 0.1386, 0.6504], ["O", 0.539, 0.597, 0.82], ["Ta", 0.3811, 0.5022, 0.6802], ["O", 0.8248, 0.1859, 0.965], ["Ta", 0.8327, 0.8426, 0.9375], ["O", 0.7005, 0.0448, 0.6952], ["Al", 0.2798, 0.26, 0.7579], ["O", 0.7143, 0.177, 0.9081], ["O", 0.3277, 0.5087, 0.917], ["O", 0.5919, 0.1367, 0.8067], ["Ta", 0.1783, 0.096, 0.6858], ["O", 0.1182, 0.8816, 0.8062], ["O", 0.3847, 0.3422, 0.7922], ["Al", 0.7558, 0.239, 0.6797], ["O", 0.825, 0.8115, 0.8248], ["O", 0.3418, 0.8491, 0.8326], ["Al", 0.3369, 0.333, 0.9382], ["O", 0.8491, 0.68, 0.6512], ["O", 0.9992, 0.5328, 0.652], ["O", 0.4764, 0.4918, 0.9623], ["O", 0.9131, 0.3395, 0.7069], ["O", 0.8042, 0.1335, 0.7581], ["Al", 0.1559, 0.7606, 0.8266], ["O", 0.8128, 0.8802, 0.7027], ["Al", 0.845, 0.0149, 0.6739], ["O", 0.1829, 0.0826, 0.7447], ["O", 0.9996, 0.0123, 0.6527], ["O", 0.3211, 0.6544, 0.9627], ["O", 0.9577, 0.2989, 0.8595], ["O", 0.8283, 0.5997, 0.7098], ["O", 0.0887, 0.7563, 0.8627], ["O", 0.4704, 0.014, 0.9627], ["Al", 0.0747, 0.3323, 0.7139], ["O", 0.6792, 0.3376, 0.9648], ["Al", 0.5129, 0.8592, 0.6712], ["O", 0.001, 0.4847, 0.9637], ["Al", 0.8399, 0.4422, 0.7273], ["O", 0.1152, 0.6211, 0.91], ["O", 0.5459, 0.0409, 0.7461], ["Al", 0.0528, 0.4175, 0.8286], ["O", 0.6917, 0.3137, 0.6513], ["Ta", 0.4903, 0.6942, 0.9312], ["O", 0.917, 0.8048, 0.7526], ["O", 0.4658, 0.8198, 0.9117], ["Al", 0.6801, 0.9956, 0.7331], ["Al", 0.6666, 0.1745, 0.7709], ["O", 0.1604, 0.8277, 0.6506], ["O", 0.6754, 0.8671, 0.6524], ["Al", 0.4901, 0.2735, 0.7088], ["Ta", 0.3939, 0.2081, 0.8842], ["O", 0.3227, 0.1703, 0.963], ["O", 0.6674, 0.3041, 0.7071], ["O", 0.0132, 0.1112, 0.8001], ["O", 0.3442, 0.3103, 0.6961], ["O", 0.8455, 0.1691, 0.6522], ["O", 0.5717, 0.869, 0.8074], ["O", 0.2637, 0.0175, 0.9078], ["O", 0.8269, 0.6977, 0.9634], ["O", 0.4886, 0.3238, 0.9157], ["Ta", 0.0093, 0.6905, 0.6759], ["Ta", 0.5307, 0.7168, 0.7819], ["O", 0.9114, 0.0277, 0.9065], ["O", 0.109, 0.6531, 0.7044], ["O", 0.1829, 0.3453, 0.9625], ["O", 0.9772, 0.8324, 0.9115], ["Ta", 0.9497, 0.6597, 0.8908], ["Al", 0.0937, 0.034, 0.8994], ["O", 0.9268, 0.3268, 0.7991], ["O", 0.9764, 0.5357, 0.7551], ["O", 0.6581, 0.8374, 0.7501]]}, "structure_after_r2scan": {"lattice_angstrom": [[9.228, 5.328, 0.0], [-9.228, 5.328, 0.0], [0.0, 0.0, 44.609]], "sites_fractional": [["Si", 0.0018, 0.5038, 0.6147], ["Si", 0.1703, 0.8325, 0.6134], ["Si", 0.0041, 0.0012, 0.6145], ["Si", 0.1755, 0.3402, 0.6159], ["Si", 0.3443, 0.6664, 0.6153], ["Si", 0.3293, 0.162, 0.6142], ["Si", 0.5051, 0.4977, 0.6131], ["Si", 0.6707, 0.8371, 0.6144], ["Si", 0.5023, 0.9991, 0.6143], ["Si", 0.674, 0.328, 0.6156], ["Si", 0.8368, 0.6676, 0.6146], ["Si", 0.8381, 0.1676, 0.6145], ["C", 0.174, 0.6662, 0.6012], ["C", 0.3357, 0.9997, 0.6003], ["C", 0.1676, 0.1695, 0.6005], ["C", 0.3394, 0.5012, 0.5997], ["C", 0.5036, 0.8335, 0.6], ["C", 0.5032, 0.3283, 0.6017], ["C", 0.6705, 0.6689, 0.601], ["C", 0.838, 0.001, 0.6005], ["C", 0.6702, 0.1632, 0.5999], ["C", 0.8344, 0.5, 0.6002], ["C", 0.0039, 0.8349, 0.6002], ["C", 0.0047, 0.3367, 0.6019], ["Si", 0.1683, 0.6663, 0.5583], ["Si", 0.3337, 1.0, 0.5579], ["Si", 0.1665, 0.1673, 0.5582], ["Si", 0.334, 0.5004, 0.5579], ["Si", 0.5004, 0.833, 0.5579], ["Si", 0.5005, 0.3318, 0.5585], ["Si", 0.6674, 0.6674, 0.5582], ["Si", 0.834, 0.0, 0.5581], ["Si", 0.6673, 0.1659, 0.558], ["Si", 0.8331, 0.4997, 0.5582], ["Si", 0.0005, 0.8338, 0.558], ["Si", 0.0008, 0.334, 0.5587], ["C", 0.1667, 0.5, 0.5439], ["C", 0.3333, 0.8333, 0.5439], ["C", 0.1667, 1.0, 0.5439], ["C", 0.3333, 0.3333, 0.5439], ["C", 0.5, 0.6667, 0.5439], ["C", 0.5, 0.1667, 0.5439], ["C", 0.6667, 0.5, 0.5439], ["C", 0.8333, 0.8333, 0.5439], ["C", 0.6667, 1.0, 0.5439], ["C", 0.8333, 0.3333, 0.5439], ["C", 0.0, 0.6667, 0.5439], ["C", 0.0, 0.1667, 0.5439], ["Si", 0.1667, 0.5, 0.5014], ["Si", 0.3333, 0.8333, 0.5014], ["Si", 0.1667, 1.0, 0.5014], ["Si", 0.3333, 0.3333, 0.5014], ["Si", 0.5, 0.6667, 0.5014], ["Si", 0.5, 0.1667, 0.5014], ["Si", 0.6667, 0.5, 0.5014], ["Si", 0.8333, 0.8333, 0.5014], ["Si", 0.6667, 1.0, 0.5014], ["Si", 0.8333, 0.3333, 0.5014], ["Si", 0.0, 0.6667, 0.5014], ["Si", 0.0, 0.1667, 0.5014], ["C", 0.1667, 0.6667, 0.4873], ["C", 0.3333, 0.0, 0.4873], ["C", 0.1667, 0.1667, 0.4873], ["C", 0.3333, 0.5, 0.4873], ["C", 0.5, 0.8333, 0.4873], ["C", 0.5, 0.3333, 0.4873], ["C", 0.6667, 0.6667, 0.4873], ["C", 0.8333, 0.0, 0.4873], ["C", 0.6667, 0.1667, 0.4873], ["C", 0.8333, 0.5, 0.4873], ["C", 0.0, 0.8333, 0.4873], ["C", 0.0, 0.3333, 0.4873], ["Si", 0.1667, 0.6667, 0.445], ["Si", 0.3333, 0.0, 0.445], ["Si", 0.1667, 0.1667, 0.445], ["Si", 0.3333, 0.5, 0.445], ["Si", 0.5, 0.8333, 0.445], ["Si", 0.5, 0.3333, 0.445], ["Si", 0.6667, 0.6667, 0.445], ["Si", 0.8333, 0.0, 0.445], ["Si", 0.6667, 0.1667, 0.445], ["Si", 0.8333, 0.5, 0.445], ["Si", 0.0, 0.8333, 0.445], ["Si", 0.0, 0.3333, 0.445], ["C", 1.0, 0.5, 0.431], ["C", 0.1667, 0.8333, 0.431], ["C", 0.0, 0.0, 0.431], ["C", 0.1667, 0.3333, 0.431], ["C", 0.3333, 0.6667, 0.431], ["C", 0.3333, 0.1667, 0.431], ["C", 0.5, 0.5, 0.431], ["C", 0.6667, 0.8333, 0.431], ["C", 0.5, 1.0, 0.431], ["C", 0.6667, 0.3333, 0.431], ["C", 0.8333, 0.6667, 0.431], ["C", 0.8333, 0.1667, 0.431], ["Si", 1.0, 0.5, 0.3885], ["Si", 0.1667, 0.8333, 0.3885], ["Si", 0.0, 0.0, 0.3885], ["Si", 0.1667, 0.3333, 0.3885], ["Si", 0.3333, 0.6667, 0.3885], ["Si", 0.3333, 0.1667, 0.3885], ["Si", 0.5, 0.5, 0.3885], ["Si", 0.6667, 0.8333, 0.3885], ["Si", 0.5, 1.0, 0.3885], ["Si", 0.6667, 0.3333, 0.3885], ["Si", 0.8333, 0.6667, 0.3885], ["Si", 0.8333, 0.1667, 0.3885], ["C", 0.1667, 0.6667, 0.3744], ["C", 0.3333, 0.0, 0.3744], ["C", 0.1667, 0.1667, 0.3744], ["C", 0.3333, 0.5, 0.3744], ["C", 0.5, 0.8333, 0.3744], ["C", 0.5, 0.3333, 0.3744], ["C", 0.6667, 0.6667, 0.3744], ["C", 0.8333, 0.0, 0.3744], ["C", 0.6667, 0.1667, 0.3744], ["C", 0.8333, 0.5, 0.3744], ["C", 0.0, 0.8333, 0.3744], ["C", 0.0, 0.3333, 0.3744], ["H", 0.1667, 0.6667, 0.3504], ["H", 0.3333, 0.0, 0.3504], ["H", 0.1667, 0.1667, 0.3504], ["H", 0.3333, 0.5, 0.3504], ["H", 0.5, 0.8333, 0.3504], ["H", 0.5, 0.3333, 0.3504], ["H", 0.6667, 0.6667, 0.3504], ["H", 0.8333, 0.0, 0.3504], ["H", 0.6667, 0.1667, 0.3504], ["H", 0.8333, 0.5, 0.3504], ["H", 0.0, 0.8333, 0.3504], ["H", 0.0, 0.3333, 0.3504], ["Si", 0.998, 0.497, 0.0005], ["Si", 0.1634, 0.8354, 0.9996], ["Si", 0.9941, 0.9987, 0.0005], ["Si", 0.1658, 0.3327, 0.9992], ["Si", 0.328, 0.6636, 0.9997], ["Si", 0.3288, 0.1659, 0.0002], ["Si", 0.4935, 0.4968, 0.9987], ["Si", 0.661, 0.8326, 0.0007], ["Si", 0.4923, 0.0022, 0.9983], ["Si", 0.6632, 0.3317, 0.0009], ["Si", 0.8303, 0.6688, 0.0002], ["Si", 0.8284, 0.1668, 0.0008], ["C", 0.1631, 0.6663, 0.0131], ["C", 0.3289, 0.0007, 0.0146], ["C", 0.1623, 0.1656, 0.0135], ["C", 0.3303, 0.4995, 0.0142], ["C", 0.4946, 0.8337, 0.0125], ["C", 0.4967, 0.3329, 0.0135], ["C", 0.6613, 0.6647, 0.0134], ["C", 0.8279, 0.9991, 0.0141], ["C", 0.6612, 0.1647, 0.0144], ["C", 0.8318, 0.5012, 0.0132], ["C", 0.9966, 0.8331, 0.0142], ["C", 0.9989, 0.3318, 0.0142], ["Si", 0.1661, 0.6665, 0.0561], ["Si", 0.3328, 0.0004, 0.0564], ["Si", 0.1658, 0.1663, 0.0562], ["Si", 0.3328, 0.4998, 0.0563], ["Si", 0.4989, 0.8335, 0.0559], ["Si", 0.4993, 0.3331, 0.0562], ["Si", 0.6653, 0.6659, 0.0562], ["Si", 0.8322, 0.9997, 0.0565], ["Si", 0.665, 0.1657, 0.0564], ["Si", 0.8334, 0.5005, 0.0563], ["Si", 0.9997, 0.8334, 0.0564], ["Si", 0.0004, 0.3331, 0.0564], ["C", 0.1667, 0.5, 0.0704], ["C", 0.3333, 0.8333, 0.0704], ["C", 0.1667, 1.0, 0.0704], ["C", 0.3333, 0.3333, 0.0704], ["C", 0.5, 0.6667, 0.0704], ["C", 0.5, 0.1667, 0.0704], ["C", 0.6667, 0.5, 0.0704], ["C", 0.8333, 0.8333, 0.0704], ["C", 0.6667, 1.0, 0.0704], ["C", 0.8333, 0.3333, 0.0704], ["C", 0.0, 0.6667, 0.0704], ["C", 0.0, 0.1667, 0.0704], ["Si", 0.1667, 0.5, 0.1129], ["Si", 0.3333, 0.8333, 0.1129], ["Si", 0.1667, 1.0, 0.1129], ["Si", 0.3333, 0.3333, 0.1129], ["Si", 0.5, 0.6667, 0.1129], ["Si", 0.5, 0.1667, 0.1129], ["Si", 0.6667, 0.5, 0.1129], ["Si", 0.8333, 0.8333, 0.1129], ["Si", 0.6667, 1.0, 0.1129], ["Si", 0.8333, 0.3333, 0.1129], ["Si", 0.0, 0.6667, 0.1129], ["Si", 0.0, 0.1667, 0.1129], ["C", 0.1667, 0.6667, 0.127], ["C", 0.3333, 0.0, 0.127], ["C", 0.1667, 0.1667, 0.127], ["C", 0.3333, 0.5, 0.127], ["C", 0.5, 0.8333, 0.127], ["C", 0.5, 0.3333, 0.127], ["C", 0.6667, 0.6667, 0.127], ["C", 0.8333, 0.0, 0.127], ["C", 0.6667, 0.1667, 0.127], ["C", 0.8333, 0.5, 0.127], ["C", 0.0, 0.8333, 0.127], ["C", 0.0, 0.3333, 0.127], ["Si", 0.1667, 0.6667, 0.1693], ["Si", 0.3333, 0.0, 0.1693], ["Si", 0.1667, 0.1667, 0.1693], ["Si", 0.3333, 0.5, 0.1693], ["Si", 0.5, 0.8333, 0.1693], ["Si", 0.5, 0.3333, 0.1693], ["Si", 0.6667, 0.6667, 0.1693], ["Si", 0.8333, 0.0, 0.1693], ["Si", 0.6667, 0.1667, 0.1693], ["Si", 0.8333, 0.5, 0.1693], ["Si", 0.0, 0.8333, 0.1693], ["Si", 0.0, 0.3333, 0.1693], ["C", 1.0, 0.5, 0.1833], ["C", 0.1667, 0.8333, 0.1833], ["C", 0.0, 0.0, 0.1833], ["C", 0.1667, 0.3333, 0.1833], ["C", 0.3333, 0.6667, 0.1833], ["C", 0.3333, 0.1667, 0.1833], ["C", 0.5, 0.5, 0.1833], ["C", 0.6667, 0.8333, 0.1833], ["C", 0.5, 1.0, 0.1833], ["C", 0.6667, 0.3333, 0.1833], ["C", 0.8333, 0.6667, 0.1833], ["C", 0.8333, 0.1667, 0.1833], ["Si", 1.0, 0.5, 0.2258], ["Si", 0.1667, 0.8333, 0.2258], ["Si", 0.0, 0.0, 0.2258], ["Si", 0.1667, 0.3333, 0.2258], ["Si", 0.3333, 0.6667, 0.2258], ["Si", 0.3333, 0.1667, 0.2258], ["Si", 0.5, 0.5, 0.2258], ["Si", 0.6667, 0.8333, 0.2258], ["Si", 0.5, 1.0, 0.2258], ["Si", 0.6667, 0.3333, 0.2258], ["Si", 0.8333, 0.6667, 0.2258], ["Si", 0.8333, 0.1667, 0.2258], ["C", 0.1667, 0.6667, 0.2399], ["C", 0.3333, 0.0, 0.2399], ["C", 0.1667, 0.1667, 0.2399], ["C", 0.3333, 0.5, 0.2399], ["C", 0.5, 0.8333, 0.2399], ["C", 0.5, 0.3333, 0.2399], ["C", 0.6667, 0.6667, 0.2399], ["C", 0.8333, 0.0, 0.2399], ["C", 0.6667, 0.1667, 0.2399], ["C", 0.8333, 0.5, 0.2399], ["C", 0.0, 0.8333, 0.2399], ["C", 0.0, 0.3333, 0.2399], ["H", 0.1667, 0.6667, 0.2639], ["H", 0.3333, 0.0, 0.2639], ["H", 0.1667, 0.1667, 0.2639], ["H", 0.3333, 0.5, 0.2639], ["H", 0.5, 0.8333, 0.2639], ["H", 0.5, 0.3333, 0.2639], ["H", 0.6667, 0.6667, 0.2639], ["H", 0.8333, 0.0, 0.2639], ["H", 0.6667, 0.1667, 0.2639], ["H", 0.8333, 0.5, 0.2639], ["H", 0.0, 0.8333, 0.2639], ["H", 0.0, 0.3333, 0.2639], ["O", 0.0796, 0.8886, 0.6991], ["O", 0.368, 0.0783, 0.7019], ["Al", 0.1012, 0.8856, 0.7405], ["O", 0.7008, 0.0135, 0.8603], ["Ta", 0.8058, 0.3156, 0.938], ["O", 0.0405, 0.1566, 0.6966], ["O", 0.3958, 0.3175, 0.8543], ["Al", 0.5828, 0.4105, 0.7755], ["O", 0.2349, 0.4966, 0.7092], ["O", 0.359, 0.6555, 0.7624], ["Ta", 0.1488, 0.4905, 0.9321], ["O", 0.417, 0.8162, 0.7062], ["O", 0.8414, 0.4727, 0.9129], ["O", 0.2057, 0.3671, 0.652], ["Ta", 0.8499, 0.1422, 0.8857], ["O", 0.7365, 0.4925, 0.8054], ["O", 0.4653, 0.3114, 0.7442], ["O", 0.1255, 0.2911, 0.7518], ["O", 0.2185, 0.2105, 0.9075], ["Al", 0.2527, 0.6672, 0.7283], ["Al", 0.3913, 0.9546, 0.7235], ["O", 0.2238, 0.4348, 0.8259], ["O", 0.4839, 0.1012, 0.8644], ["O", 0.7892, 0.5995, 0.8659], ["Ta", 0.0142, 0.9489, 0.8216], ["O", 0.0386, 0.5629, 0.8181], ["Al", 0.7176, 0.6106, 0.8304], ["O", 0.989, 0.3187, 0.9174], ["O", 0.5433, 0.6047, 0.7038], ["Ta", 0.7527, 0.7116, 0.7266], ["O", 0.1708, 0.8515, 0.9635], ["O", 0.3828, 0.6726, 0.653], ["O", 0.7128, 0.3403, 0.7641], ["O", 0.6237, 0.5897, 0.7628], ["Al", 0.8886, 0.4677, 0.7894], ["O", 0.2376, 0.8342, 0.7441], ["Al", 0.3152, 0.9998, 0.9457], ["O", 0.0877, 0.0214, 0.8598], ["O", 0.4968, 0.9851, 0.6505], ["Ta", 0.5299, 0.986, 0.8371], ["O", 0.5038, 0.493, 0.6495], ["O", 0.9695, 0.9856, 0.9639], ["O", 0.6588, 0.8251, 0.9627], ["Al", 0.9741, 0.2051, 0.7765], ["O", 0.6668, 0.7137, 0.9137], ["Al", 0.3703, 0.4118, 0.8251], ["O", 0.288, 0.132, 0.6502], ["O", 0.5393, 0.5826, 0.8197], ["Ta", 0.3803, 0.4954, 0.6798], ["O", 0.8239, 0.1786, 0.9647], ["Ta", 0.8307, 0.8339, 0.9381], ["O", 0.6993, 0.0364, 0.6948], ["Al", 0.2804, 0.2509, 0.7573], ["O", 0.7152, 0.1722, 0.9078], ["O", 0.3268, 0.5, 0.9167], ["O", 0.5919, 0.1214, 0.8071], ["Ta", 0.1762, 0.0882, 0.6856], ["O", 0.1212, 0.8715, 0.8055], ["O", 0.3846, 0.3299, 0.7917], ["Al", 0.7542, 0.2318, 0.6792], ["O", 0.8278, 0.7985, 0.8237], ["O", 0.3415, 0.8349, 0.8327], ["Al", 0.3364, 0.3266, 0.9385], ["O", 0.8507, 0.6757, 0.651], ["O", 0.9996, 0.5269, 0.6512], ["O", 0.4764, 0.4864, 0.962], ["O", 0.9121, 0.332, 0.7062], ["O", 0.8053, 0.12, 0.7578], ["Al", 0.1566, 0.7488, 0.8262], ["O", 0.8096, 0.8701, 0.7021], ["Al", 0.8445, 0.0083, 0.6737], ["O", 0.1846, 0.0763, 0.7422], ["O", 0.9978, 0.0055, 0.6523], ["O", 0.3213, 0.6507, 0.9622], ["O", 0.9582, 0.2869, 0.8588], ["O", 0.8257, 0.5897, 0.7095], ["O", 0.0838, 0.7462, 0.8615], ["O", 0.4715, 0.0088, 0.9622], ["Al", 0.0723, 0.3237, 0.7139], ["O", 0.6773, 0.3333, 0.9642], ["Al", 0.5137, 0.8545, 0.6706], ["O", 0.9991, 0.4793, 0.9631], ["Al", 0.8366, 0.4314, 0.7269], ["O", 0.117, 0.6117, 0.9087], ["O", 0.5476, 0.031, 0.7459], ["Al", 0.053, 0.4055, 0.8281], ["O", 0.6934, 0.3097, 0.6509], ["Ta", 0.4896, 0.6863, 0.9313], ["O", 0.9185, 0.7988, 0.7519], ["O", 0.4648, 0.8061, 0.9096], ["Al", 0.6801, 0.9843, 0.7326], ["Al", 0.6682, 0.1609, 0.7715], ["O", 0.1597, 0.8211, 0.6501], ["O", 0.6751, 0.8624, 0.6517], ["Al", 0.4885, 0.264, 0.7082], ["Ta", 0.3929, 0.1986, 0.8847], ["O", 0.3233, 0.1655, 0.9627], ["O", 0.6661, 0.2963, 0.7065], ["O", 0.0169, 0.0967, 0.7992], ["O", 0.3427, 0.3024, 0.6957], ["O", 0.8441, 0.1626, 0.6518], ["O", 0.5709, 0.856, 0.8073], ["O", 0.2628, 0.0084, 0.9082], ["O", 0.8273, 0.6892, 0.9631], ["O", 0.4902, 0.3196, 0.9151], ["Ta", 0.0098, 0.6826, 0.6752], ["Ta", 0.5301, 0.7048, 0.7816], ["O", 0.9107, 0.018, 0.9062], ["O", 0.1088, 0.646, 0.7042], ["O", 0.1826, 0.3396, 0.9623], ["O", 0.974, 0.8227, 0.9112], ["Ta", 0.9488, 0.6514, 0.8904], ["Al", 0.0922, 0.0243, 0.8998], ["O", 0.9261, 0.3134, 0.7986], ["O", 0.9715, 0.5246, 0.7547], ["O", 0.6551, 0.8251, 0.7498]]}, "definitions": "The barrier for holes is the channel's valence edge less the insulator's, and that for electrons is the insulator's conduction edge less the channel's. By our own rule, the glass's valence edge passes over one filled level for every 20 anions, which in oxides usually puts it 0.2 to 0.7 eV under the highest, and with nitrogen can put it further. Its conduction edge passes over up to as many empty levels that are spread over fewer than ten atoms.", "run_times": ["r²SCAN and HSE06 on the channel's crystal (8 atoms): 8 s on 16 vCPUs (Intel Xeon).", "melt, quench and vibrations of the glass with PET-MAD, 6 runs (110 atoms): 2,132 to 2,252 s each on 4 vCPUs (AMD EPYC).", "r²SCAN relaxation of the glass in the DFT code, 6 runs (110 atoms): 205 to 323 s each on 16 vCPUs (AMD EPYC, Intel Xeon).", "levels of the glass in the DFT code, once with HSE06 and twice with dielectric-dependent PBE0, 6 runs (110 atoms): 183 to 778 s each on 16 vCPUs (AMD EPYC, Intel Xeon).", "melt and quench of the insulator on the channel with PET-MAD, 10 runs (284 atoms): 673 to 5,491 s each on 16 vCPUs (AMD EPYC, Intel Xeon).", "r²SCAN relaxation of the stack in the DFT code, 10 runs (380 atoms): 177 to 389 s each on 16 vCPUs (AMD EPYC, Intel Xeon)."]}